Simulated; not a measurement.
{"formula": "Ga2O3", "crystal": "α-Ga2O3", "space_group": "R-3c", "property": "how much a point defect lowers the lattice thermal conductivity", "of": {"defect": "Zn between the atoms", "charge": 2, "unpaired_electrons": 0, "masses_amu": {"Zn": 65.4}, "1e20_per_cm3_as_percent_of_the_atoms": 0.097}, "series": ["Defects between the atoms in α-Ga2O3, at a charge of +2, as scatterers of heat", "Zn between the atoms in α-Ga2O3, at each charge, as a scatterer of heat", "Zn between the atoms in different crystals, at a charge of +2, as a scatterer of heat"], "method": {"programs": "VASP 6.6.1 for the forces, phono3py 4.13 for three-phonon scattering and the Boltzmann equation, FourPhonon 1.3 for four-phonon scattering, and our own scripts for the sum over the three lowest branches, isotope scattering (by Tamura's formula), relaxations, force constants and T-matrix", "steps": ["The defect's spin and starting structure were taken from a separate search of ours in VASP, among several structures. By that search's energies in r²SCAN, set against HSE06's band edges, this is its stable charge for Fermi levels from 0 to 4.57 eV above the valence-band top, in a gap of 4.64 eV.", "It was relaxed in r²SCAN in supercells of 80 and 160 sites, and from r²SCAN's structure in HSE06 and in PBEsol in 80, each at that method's own lattice constants, in a uniform background charge. Its distances and stretching constants are given for the large supercell in r²SCAN, and for the small one in the other two.", "In each of those, force constants were calculated for the guest and its first neighbours, and for any far-moved or spin-bearing atoms and their neighbours, by moves of ±0.02 Å, with symmetry used for equivalent atoms. In r²SCAN's small supercell that was done for the nearest 21 atoms, out to about the second neighbours, and every method takes the outer ones' part from there. HSE06 and PBEsol take the change from the small supercell to the large one from r²SCAN. Further out, to about 8 Å, the change in the force constants comes from the defect's strain and the pure crystal's third-order constants.", "Each phonon's rate of scattering is the T-matrix's, which holds to all orders for one defect in an endless crystal (after Mingo and others, 2010). It's averaged over the defect's orientations, multiplied by the concentration, and added to the phonon's other rates. A rate that is given for a frequency is a weighted mean over the phonons within about 12% of it, each scaled to it as the fourth power (or within about 20% and as the square, for the pure crystal's). So near a sharp resonance it can be far from the rate at that very frequency. Mass and bonds interfere, so their separate parts don't add up to the whole. A resonance here is a frequency at which one scattering channel's phase shift rises through an odd multiple of π/2, where that channel scatters as strongly as it can. It may be sharp or very broad, and is counted only if the shift goes on by at least 0.1π before it falls back. The shifts are found with the crystal's spectrum smoothed over about 0.2% of its highest frequency, so a resonance that needs a sharper feature of that spectrum, such as a flat band's edge, isn't counted. In 200 tests on coarser grids of frequencies and wavevectors, 96% gave the same result within 3%. In the others the lowest resonance moved by up to 60%, or was found on only one grid.", "The pure crystal was relaxed in each method, at 0 K and with no thermal expansion. HSE06's was relaxed in r²SCAN with the hybrid's change in the forces and stress added, as found in a supercell of 80 atoms.", "Its harmonic force constants come from moving each atom by ±0.02 Å, in r²SCAN in a supercell of 160 atoms. HSE06's and PBEsol's are those, plus the method's own difference from r²SCAN in 80 atoms. Each supercell has one k-point, away from Γ, and a cutoff of 420 eV. The dipoles' long-range part has VASP's Born charges in PBEsol, and the electronic permittivity in r²SCAN from our DFT code. It's multiplied by 1.05 in HSE06 and 0.90 in PBEsol, as fitted to their distant force constants.", "Its third- and fourth-order constants were fitted to the forces in small, randomly shaken supercells, in r²SCAN and in PBEsol. HSE06 has no fit of its own. It takes r²SCAN's, with the third order multiplied by 0.96, the ratio of the two methods' cubic forces in one shaken supercell.", "The conductivity is the lattice's alone, with three-phonon, four-phonon and natural isotope scattering, and is a mean over directions unless one is named. Relaxation times were summed over a mesh of 2,535 wavevectors, except in the three lowest branches, which our own script summed over 6,000 distinct ones that crowd towards Γ. There the three- and four-phonon rates are interpolated, with the three-phonon ones near Γ calculated on meshes two and four times as fine. For longer waves than were calculated, both are taken to fall as the square of the frequency. What the full solution of the Boltzmann equation adds to the relaxation times' result was taken from a mesh of 441 wavevectors, and the tunnelling between branches was added."], "known_error": "This method missed our pass mark against measurements at 300 K. For 11 impurities that give few free carriers, r²SCAN's added thermal resistivity is typically off by a factor of 1.6, either way, where the mark was 1.5. The worst three are off by 2.5 to 3, and the conductivity itself typically by 22%. Of 21 pairs of their samples that differ clearly, 15 are in the right order. A twelfth impurity gave no result. No oxide or interstitial is in that check. It's much worse for dopants that give free carriers. For five in Si, 3C-SiC and GaN, the measured added resistivity is typically four times r²SCAN's, and can be far more, probably because the carriers' own scattering is left out. So these values aren't those of a crystal with that many free carriers. The change in the force constants is cut off beyond the nearest atoms, in every method alike. Against r²SCAN's own forces for a frozen sound wave, on ten dopants, that put the bonds' part of the scattering off by about 10% in the middle of the acoustic band, and by a typical factor of 1.5 (2.7 at worst) at the lowest frequencies tested, either way. Against published calculations of 12 defects, r²SCAN's added resistivity is within 40% for nine. For three shallow dopants it's about two to four times smaller than theirs, which we haven't explained."}, "results": {"r²SCAN": {"mean_conductivity_at_300_K_without_free_carriers_W_per_m_K": {"pure": 16.2, "1e17 per cm³": 16.2, "1e18 per cm³": 16.1, "1e19 per cm³": 15.7, "1e20 per cm³": 13.0, "1e21 per cm³": 7.19}, "defects_per_cm3_that_lower_it_by": {"a tenth": 4e+19, "half": 7e+20}, "with_1e20_defects_per_cm3": {"fall_at_300_K_percent": 20, "added_thermal_resistivity_at_300_K_m_K_per_kW": 15, "conductivity_at_300_K_with_part_of_the_scattering_W_per_m_K": {"the change of the bonds alone, as if the guest had no mass": 13.0}, "other_conductivities_W_per_m_K": {"across c, at 300 K": {"pure": 16.4, "with_defects": 13.3}, "along c, at 300 K": {"pure": 15.7, "with_defects": 12.4}, "at 200 K": {"pure": 28.0, "with_defects": 19.8}, "at 400 K": {"pure": 11.6, "with_defects": 9.89}, "at 600 K": {"pure": 7.45, "with_defects": 6.77}, "with boundaries that limit free paths to 20 nm, at 300 K": {"pure": 5.98, "with_defects": 5.06}, "with boundaries that limit free paths to 100 nm, at 300 K": {"pure": 9.24, "with_defects": 7.34}, "with boundaries that limit free paths to 1000 nm, at 300 K": {"pure": 13.1, "with_defects": 10.2}}, "below_which_half_of_the_heat_is_carried_by_relaxation_times_at_300_K": {"frequency_THz": {"pure": 2.6}, "free_path_nm": {"pure": 65}}, "mean_scattering_rates_of_phonons_at_300_K_per_ns": {"1.5 THz": {"by_the_defects": 4.6, "by_their_bonds_alone": 4.4, "in_the_pure_crystal": 40}, "2 THz": {"by_the_defects": 17, "by_their_bonds_alone": 16, "in_the_pure_crystal": 70}, "3 THz": {"by_the_defects": 180, "by_their_bonds_alone": 130, "in_the_pure_crystal": 180}, "4 THz": {"by_the_defects": 140, "by_their_bonds_alone": 150, "in_the_pure_crystal": 370}, "6 THz": {"by_the_defects": 120, "by_their_bonds_alone": 120, "in_the_pure_crystal": 420}, "8 THz": {"by_the_defects": 180, "by_their_bonds_alone": 210, "in_the_pure_crystal": 850}}}, "lowest_resonance": {"frequency_THz": 3.0}, "the_guest's_neighbours": [{"to": "6 O", "distance_Å": 2.05, "stretching_constant_eV_per_Å2": 4.4}, {"to": "2 Ga", "distance_Å": 2.34, "stretching_constant_eV_per_Å2": 8.7}], "principal_stiffnesses_against_moving_that_atom_alone_eV_per_Å2": {"Zn": [11.3, 11.3, 22.5]}}, "HSE06": {"mean_conductivity_at_300_K_without_free_carriers_W_per_m_K": {"pure": 14.6, "1e17 per cm³": 14.6, "1e18 per cm³": 14.5, "1e19 per cm³": 14.1, "1e20 per cm³": 11.8, "1e21 per cm³": 6.55}, "defects_per_cm3_that_lower_it_by": {"a tenth": 4.1e+19, "half": 7.2e+20}, "with_1e20_defects_per_cm3": {"fall_at_300_K_percent": 19, "added_thermal_resistivity_at_300_K_m_K_per_kW": 16, "conductivity_at_300_K_with_part_of_the_scattering_W_per_m_K": {"the change of the bonds alone, as if the guest had no mass": 11.7}, "other_conductivities_W_per_m_K": {"across c, at 300 K": {"pure": 14.7, "with_defects": 11.9}, "along c, at 300 K": {"pure": 14.4, "with_defects": 11.5}, "at 200 K": {"pure": 24.8, "with_defects": 17.7}, "at 400 K": {"pure": 10.4, "with_defects": 8.97}, "at 600 K": {"pure": 6.83, "with_defects": 6.21}, "with boundaries that limit free paths to 20 nm, at 300 K": {"pure": 5.68, "with_defects": 4.84}, "with boundaries that limit free paths to 100 nm, at 300 K": {"pure": 8.57, "with_defects": 6.86}, "with boundaries that limit free paths to 1000 nm, at 300 K": {"pure": 11.9, "with_defects": 9.35}}, "below_which_half_of_the_heat_is_carried_by_relaxation_times_at_300_K": {"frequency_THz": {"pure": 2.6}, "free_path_nm": {"pure": 58}}, "mean_scattering_rates_of_phonons_at_300_K_per_ns": {"1.5 THz": {"by_the_defects": 5.8, "by_their_bonds_alone": 5.7, "in_the_pure_crystal": 47}, "2 THz": {"by_the_defects": 21, "by_their_bonds_alone": 21, "in_the_pure_crystal": 82}, "3 THz": {"by_the_defects": 200, "by_their_bonds_alone": 160, "in_the_pure_crystal": 220}, "4 THz": {"by_the_defects": 140, "by_their_bonds_alone": 150, "in_the_pure_crystal": 420}, "6 THz": {"by_the_defects": 120, "by_their_bonds_alone": 130, "in_the_pure_crystal": 470}, "8 THz": {"by_the_defects": 180, "by_their_bonds_alone": 210, "in_the_pure_crystal": 980}}}, "lowest_resonance": {"frequency_THz": 3.0}, "the_guest's_neighbours": [{"to": "6 O", "distance_Å": 2.04, "stretching_constant_eV_per_Å2": 4.5}, {"to": "2 Ga", "distance_Å": 2.35, "stretching_constant_eV_per_Å2": 8.7}], "principal_stiffnesses_against_moving_that_atom_alone_eV_per_Å2": {"Zn": [11.8, 11.8, 23.4]}}, "PBEsol": {"mean_conductivity_at_300_K_without_free_carriers_W_per_m_K": {"pure": 15.1, "1e17 per cm³": 15.1, "1e18 per cm³": 15.0, "1e19 per cm³": 14.6, "1e20 per cm³": 12.0, "1e21 per cm³": 6.59}, "defects_per_cm3_that_lower_it_by": {"a tenth": 3.8e+19, "half": 6.6e+20}, "with_1e20_defects_per_cm3": {"fall_at_300_K_percent": 20, "added_thermal_resistivity_at_300_K_m_K_per_kW": 17, "conductivity_at_300_K_with_part_of_the_scattering_W_per_m_K": {"the change of the bonds alone, as if the guest had no mass": 12.0}, "other_conductivities_W_per_m_K": {"across c, at 300 K": {"pure": 15.4, "with_defects": 12.4}, "along c, at 300 K": {"pure": 14.4, "with_defects": 11.3}, "at 200 K": {"pure": 26.0, "with_defects": 18.2}, "at 400 K": {"pure": 10.8, "with_defects": 9.15}, "at 600 K": {"pure": 6.99, "with_defects": 6.32}, "with boundaries that limit free paths to 20 nm, at 300 K": {"pure": 5.72, "with_defects": 4.84}, "with boundaries that limit free paths to 100 nm, at 300 K": {"pure": 8.75, "with_defects": 6.92}, "with boundaries that limit free paths to 1000 nm, at 300 K": {"pure": 12.3, "with_defects": 9.53}}, "below_which_half_of_the_heat_is_carried_by_relaxation_times_at_300_K": {"frequency_THz": {"pure": 2.5}, "free_path_nm": {"pure": 62}}, "mean_scattering_rates_of_phonons_at_300_K_per_ns": {"1.5 THz": {"by_the_defects": 6.3, "by_their_bonds_alone": 6.1, "in_the_pure_crystal": 43}, "2 THz": {"by_the_defects": 23, "by_their_bonds_alone": 22, "in_the_pure_crystal": 75}, "3 THz": {"by_the_defects": 200, "by_their_bonds_alone": 160, "in_the_pure_crystal": 200}, "4 THz": {"by_the_defects": 120, "by_their_bonds_alone": 130, "in_the_pure_crystal": 380}, "6 THz": {"by_the_defects": 130, "by_their_bonds_alone": 140, "in_the_pure_crystal": 420}, "8 THz": {"by_the_defects": 170, "by_their_bonds_alone": 200, "in_the_pure_crystal": 940}}}, "lowest_resonance": {"frequency_THz": 2.9}, "the_guest's_neighbours": [{"to": "6 O", "distance_Å": 2.05, "stretching_constant_eV_per_Å2": 4.1}, {"to": "2 Ga", "distance_Å": 2.35, "stretching_constant_eV_per_Å2": 8.3}], "principal_stiffnesses_against_moving_that_atom_alone_eV_per_Å2": {"Zn": [10.5, 10.5, 21.4]}}}, "agreement": "At 300 K, 1e20 of these defects per cm³ lower the mean conductivity by 20% in r²SCAN, 19% in HSE06 and 20% in PBEsol. So the methods agree closely on the added resistivity, whose largest value is 1.12 times the smallest. The lowest resonance is at 3.0 THz in r²SCAN, 3.0 THz in HSE06 and 2.9 THz in PBEsol.", "structure": {"host": {"cell_in_Å": {"r²SCAN": {"a": 4.996, "c": 13.465}, "HSE06": {"a": 4.986, "c": 13.454}, "PBEsol": {"a": 5.004, "c": 13.452}}, "sites_in_r²SCAN": [["Ga", "12c", 0.0, 0.0, 0.1448], ["O", "18e", 0.3033, 0.0, 0.25]], "starting_structure": "a measured one from the Crystallography Open Database"}, "the_guest's_place_in_r²SCAN_as_fractions_of_the_cell": [0.667, 0.333, 0.333], "nearby_atoms_in_r²SCAN_in_Å_from_the_guest_with_x_along_a_and_y_in_the_plane_of_a_and_b": [["Zn", 0.0, 0.0, 0.0], ["O", 1.69, -0.07, -1.16], ["O", 0.9, 1.43, 1.16], ["O", -1.69, 0.07, 1.16], ["O", 0.78, -1.5, 1.16], ["O", -0.9, -1.43, -1.16], ["O", -0.78, 1.5, -1.16], ["Ga", 0.0, 0.0, 2.34], ["Ga", 0.0, 0.0, -2.34], ["Ga", 2.55, -1.47, 0.32], ["Ga", -2.55, 1.47, -0.32], ["Ga", 0.0, -2.95, -0.32], ["Ga", 0.0, 2.95, 0.32], ["Ga", -2.55, -1.48, 0.31], ["Ga", 2.55, 1.48, -0.32]]}, "notes": {"on all the methods": ["These values are for this defect alone, spread at random, with no clusters or precipitates. The higher concentrations may be far more than the crystal can dissolve.", "A charged defect comes with free carriers or with other defects that balance its charge, and their own scattering is left out, as is any heat that carriers conduct. For a shallow dopant, the free carriers can scatter more than the dopant does.", "The charge's pull on the ions is included only within the supercell. In 16 tests in r²SCAN, carrying it on to 11 Å by Coulomb's law typically raised the added resistivity by about 10% (from −4 to +21%), so it's probably a little low here, unless other charges screen that pull. The rates at the lowest frequencies typically rose by half, and at most nearly threefold, while some others fell. In 56 more tests it moved the lowest resonance by over 10% in about a tenth, and at most by a factor of two.", "Spin–orbit coupling is left out.", "In r²SCAN, the added resistivity at 1e20 per cm³ changes by 1.3% without the finest mesh of wavevectors, by relaxation times, and by 2.5% if the second neighbours' own force constants come from the strain alone.", "One of the pure crystal's shear moduli can be found from its long waves in two ways, which elasticity requires to agree. As speeds of sound, they differ by 13% in r²SCAN, probably from errors in the supercell's most distant force constants. ", "The pure crystal's own force constants and scattering rates were calculated once beforehand, in 842 core-hours, which the runs below leave out.", "VASP prints its BRMIX warning once in a charged cell's first, rough run, since that starts from neutral atoms' density. That one is harmless."]}, "run_times": ["r²SCAN relaxation in VASP, 2 runs (81 atoms): 994 to 2,148 s each on 16 vCPUs (AMD EPYC).", "r²SCAN force constants in VASP, 2 runs (81 atoms): 1,219 to 2,934 s each on 16 vCPUs (Intel Xeon).", "the change in the force constants, and the supercell's stability, 4 runs: 2 s each on 4 vCPUs (AMD EPYC, Intel Xeon).", "r²SCAN relaxation in VASP (161 atoms): 4,991 s on 32 vCPUs (AMD EPYC).", "r²SCAN force constants in VASP, 4 runs (161 atoms): 2,316 to 3,112 s each on 32 vCPUs (AMD EPYC, Intel Xeon).", "the T-matrix, and the Boltzmann equation in phono3py, 3 runs: 253 to 299 s each on 16 vCPUs (AMD EPYC).", "the scattering's phase shifts, for any resonances, 3 runs: 71 to 72 s each on 16 vCPUs (AMD EPYC, Intel Xeon).", "HSE06 relaxation in VASP (81 atoms): 1,306 s on 32 vCPUs (AMD EPYC).", "HSE06 force constants in VASP, 4 runs (81 atoms): 2,071 to 2,471 s each on 32 vCPUs (AMD EPYC, Intel Xeon).", "PBEsol relaxation in VASP (81 atoms): 268 s on 16 vCPUs (Intel Xeon).", "PBEsol force constants in VASP (81 atoms): 1,378 s on 16 vCPUs (AMD EPYC)."]}